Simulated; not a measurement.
{"formula": "Cs3LiF4", "space_group": "C2/m", "property": "lattice thermal conductivity", "of": {"temperature_K": 300}, "method": {"name": "the phonons' Boltzmann equation with three-phonon, four-phonon and isotope scattering, and wave-like tunnelling between branches, on forces from r²SCAN", "program": "The DFT code, phono3py 4.13 and FourPhonon 1.3, with our own scripts for the force constants", "known_error": "In our tests near 300 K, some in PBEsol, crystals that were too anharmonic for this method or had imaginary modes came out at 0.3 to 4 times the measured value."}, "notes": ["The crystal is taken as perfectly ordered, and any mixing of its elements on one kind of site, as in a solid solution, would usually lower the conductivity, and greatly if their masses differ widely.", "An element's sites are numbered in the order in which the structure lists them.", "Wavevectors q are in the reciprocal axes of the conventional cell.", "The remaining notes are on the crystal's structure and ground state.", "The gap of a halide in r²SCAN is typically 25 to 35% too narrow, by our tests."], "caution": "Some of these results are doubtful; see the notes after them.", "structure": {"cell": {"a": 13.677, "b": 6.038, "c": 8.869, "beta": 104.09}, "sites": [["Cs", "4i", 0.0721, 0, 0.7335], ["Cs", "4i", 0.1906, 0, 0.1485], ["Cs", "4i", 0.3672, 0, 0.5979], ["Li", "4i", 0.4198, 0, 0.0415], ["F", "4g", 0, 0.2681, 0], ["F", "4i", 0.1442, 0, 0.4526], ["F", "4i", 0.2956, 0, 0.8946], ["F", "4i", 0.4122, 0, 0.2528]], "relaxed_in": "r²SCAN", "starting_structure": "a calculated one from the Materials Project"}, "values": {"conductivity_W_per_m_K": null}, "ground_state": {"method": "r²SCAN", "program": "dft", "energy_above_hull_meV_per_atom": 12, "magnetic_order": "none"}, "notes_on_the_results": {"notes": ["The conductivity isn't settled, since at 300 K the calculated widths of its phonons are on average 13.6% of their frequencies, and we trust this perturbation theory only up to 8%. The fitted force constants give no imaginary phonon.", "The solution itself came to 0.57 W/(m K), as a mean over directions. That and the figures below may be far off, and count as no values. In our tests, crystals that were too anharmonic mostly came out at 0.4 to 0.9 times their measured conductivities, but CuI at 4 times. The force constants were fitted to the forces in 86 randomly displaced supercells, with Born charges found by perturbation theory with r²SCAN.", "By direction, the solution came to 0.60 W/(m K) along a, 0.56 along b and 0.55 along c.", "The heat capacity is 1.72 MJ/(m³ K). In displacements as large as classical thermal motion's, the cubic forces are 30% of the harmonic ones. The strongest bonds set that figure, which says little of a loosely held atom. Over all the modes, most of which carry little heat, the phonons' widths are on average 13.6% of their frequencies. Four-phonon collisions make 21% of the scattering of those that carry the heat.", "Half of the heat is carried by phonons below 28 cm⁻¹, and nine tenths below 96, in a spectrum that reaches 558 and whose widest gap runs from 329 to 427. Half is carried by free paths of over 5.8 nm, in modes that hold 0.86% of the heat capacity. Half is carried by phonons that are faster than 1.4 km/s, and half by those that live longer than 3.5 ps. These medians follow whichever modes still carry the heat, so more scattering can raise them.", "By frequency, in steps of 20 cm⁻¹ from zero, the shares of the heat are 30, 40, 12, 6, 3, 0, 1, 1, 1 and 1%, with 5% above 200. By branch, counted from the lowest at each wavevector, the first 6 carry 27, 21, 18, 4, 1 and 2%, and the other 42 together 26%.", "These are the 8 modes with the largest shares of the heat on this mesh of 378 wavevectors, each with its number of equivalent wavevectors, its frequency, speed and lifetime, and their joint share: branch 3 at q = (0, 1/9, 1/7), ×4, 24 cm⁻¹, 2.8 km/s, 7.0 ps, 3.1%; branch 3 at q = (0, 1/9, 0), ×2, 21 cm⁻¹, 3.2 km/s, 8.5 ps, 2.9%; branch 1 at q = (0, 0, 1/7), ×2, 7 cm⁻¹, 1.2 km/s, 58 ps, 2.4%; branch 1 at q = (1/3, 0, 0), ×2, 12 cm⁻¹, 1.4 km/s, 27 ps, 2.2%; branch 3 at q = (1/3, 0, 0), ×2, 29 cm⁻¹, 3.2 km/s, 4.8 ps, 2.2%; branch 3 at q = (0, 0, 1/7), ×2, 17 cm⁻¹, 3.0 km/s, 8.8 ps, 2.2%; branch 1 at q = (0, 1/9, 0), ×2, 8 cm⁻¹, 1.2 km/s, 44 ps, 2.2%; branch 2 at q = (0, 1/9, 0), ×2, 9 cm⁻¹, 1.4 km/s, 33 ps, 2.1%. The modes nearest Γ also stand for the longer waves that the mesh misses, so their shares, and those of the lowest frequencies, depend on the mesh. The four-phonon rates are sampled at random, so the lifetime and share of a mode that is scattered mostly that way can be far off.", "It would be 18% higher without four-phonon scattering, the same with one isotope of each element, and the same by relaxation times. Tunnelling between modes gives 45% of it, or 0.26 W/(m K), which is left out of the shares of the heat above. Our own correction for the longest sound waves, which phono3py's mesh samples poorly, gives 8% of the conductivity. In grains of 100 nm, whose walls scatter every phonon, it is 0.53 W/(m K), or 93% as much. That includes 0.26 W/(m K) of tunnelling, which was calculated again with the walls' scattering added to the modes' widths. Of the heat in those grains, tunnelling aside, half is carried below 29 cm⁻¹ and nine tenths below 131, and the lowest three branches carry 63%. With tunnelling, the conductivity within such a grain is 0.57 W/(m K) along a, 0.52 along b and 0.52 along c. Tunnelling isn't calculated again for the mean values without four-phonon scattering and with one isotope of each element, but is held at 0.26 W/(m K).", "By the fitted force constants, the lowest optical mode at Γ is 42 cm⁻¹, moving the atoms mostly along b, with 93% of its kinetic energy on Cs (46% on Cs1 and 28% on Cs2); and the lowest mode of the waves that double the cell, at q = (0, 0, 1/2), is 23 cm⁻¹, moving the atoms mostly along b, with 82% of its kinetic energy on Cs (48% on Cs2 and 23% on Cs1) and 16% on F. Under 40 cm⁻¹ the fit can be off by tens of cm⁻¹, and can hide a weak instability. A mode can be low because its atoms are heavy, so these shares needn't show which atom is held most loosely.", "At 300 K its phonons are strongly damped. Heat then also shifts their frequencies, which is left out, and can change the value by a third or more.", "A separate calculation of its harmonic spectrum, by frozen waves, found no imaginary mode at its own wavevectors."]}, "run_times": {"this_property": ["Drawing of randomly displaced supercells: 2 s on 4 vCPUs (AMD EPYC).", "r²SCAN single point, 74 runs: from 5 s (80 atoms, 2 k-points) to 57 s (80 atoms, 6 k-points) on 16 vCPUs, summing to 20 min.", "r²SCAN single point, 16 runs: from 22 s to 31 s (both of those: 64 atoms, 2 k-points) on 4 vCPUs (Intel Xeon), summing to 6.9 min.", "r²SCAN DFPT permittivity and Born charges with their ground state (16 atoms, 30 k-points, further k-points of its own for the field's response): 13 s on 16 vCPUs (Intel Xeon).", "phono3py and FourPhonon, phonon Boltzmann transport with three-phonon scattering and randomly sampled four-phonon processes, after a fit of force constants to given forces (16 atoms, 378 three-phonon q-points): 5.2 min on 16 vCPUs (AMD EPYC).", "Together these used 7.2 vCPU-hours."]}}